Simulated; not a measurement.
{"formula": "Sc4NiGa", "space_group": "C2/c", "property": "orbital make-up of the electronic states", "method": {"name": "r²SCAN, with Löwdin's projections of the states", "program": "our DFT code", "known_error": "In our tests on 61 crystals, our DFT code and VASP agreed within 0.05 eV on a centre and 1 point on a share nine times in ten, but another choice of orbitals often changes a share by 10 to 60% of itself, and typically moves a centre by 0.1 eV, or by 0.3 for an early metal's d and 0.7 for a metal's p."}, "notes": ["Our DFT code projects the states on free atoms' orbitals, made orthogonal by Löwdin's method, and our own script averages over energy, so counts and shares are approximate.", "A shell's centre is the mean energy of the middle 80% of its filled states, over all its element's atoms, and its marks are the means around their 10% and 90% points. Its count includes its share of the bonds, so a formally empty shell has one too.", "Energies are from the Fermi level, and states are counted down to −12 eV, or −17 for Sc 3d, Ga 4s and Ga 4p. A shell may have gaps between its marks, so its centre is a mean and needn't be a level. Weight in a distant band can pull a mark far out, and the centre too.", "Densities of states are of both spins, and are converged to about 5%, except beside narrow peaks and in dips. Those at the Fermi level are averaged over about 0.1 eV, so beside a steep edge they take in its tail.", "The rest of the states lies in shells that aren't named, such as most elements' outer s, or in no orbital, as between the atoms. Most metals' empty p shells aren't projected on, so their neighbours' counts and shares take in part of that weight.", "The d shell of Sc is wide enough to take in part of the neighbours' states, so its weight in the filled states and at the Fermi level can be too high."], "caution": "The crystal's structure or ground state is in some doubt; see the notes after the results.", "structure": {"cell": {"a": 8.137, "b": 12.446, "c": 5.394, "beta": 115.27}, "sites": [["Sc", "8f", 0.1189, 0.1783, 0.0786], ["Sc", "8f", 0.2113, 0.4307, 0.3189], ["Ni", "4e", 0, 0.0026, 0.25], ["Ga", "4e", 0, 0.6296, 0.25]], "relaxed_in": "r²SCAN", "starting_structure": "a calculated one from the Alexandria database"}, "values": {"filled_shells": {"Sc 3d": {"electrons_per_atom": 1.8, "centre_eV": -1.37, "lower_mark_eV": -3.6, "upper_mark_eV": -0.2}, "Ni 3d": {"electrons_per_atom": 8.8, "centre_eV": -2.48, "lower_mark_eV": -3.1, "upper_mark_eV": -1.7}, "Ga 4s": {"electrons_per_atom": 1.3, "centre_eV": -6.36, "lower_mark_eV": -7.2, "upper_mark_eV": -3.7}, "Ga 4p": {"electrons_per_atom": 2.9, "centre_eV": -1.84, "lower_mark_eV": -3.5, "upper_mark_eV": -0.5}}, "states_at_the_fermi_level_per_eV_per_atom": 0.87, "mean_states_per_eV_per_atom_in_ranges_from_the_fermi_level": {"−1.5 to 0 eV": 0.79, "−0.3 to 0 eV": 0.86, "0 to 0.3 eV": 1.0, "0 to 1.5 eV": 1.18}, "shares_at_the_fermi_level_percent": {"Sc 3d": 72, "Ga 4p": 7, "Ni 3d": 6, "Ga 4s": 1, "the rest": 15}, "states_at_the_fermi_level_per_eV_per_atom_of_its_element": {"Sc 3d": 0.94, "Ni 3d": 0.3, "Ga 4s": 0.028, "Ga 4p": 0.34}}, "ground_state": {"method": "r²SCAN", "program": "our DFT code", "energy_above_hull_meV_per_atom": 99, "magnetic_order": "ferromagnetic", "kind_of_order_is_decided_in_this_method": false}, "notes_on_the_results": {"notes": ["Within 1.5 eV of the Fermi level the density of states, per eV and atom and averaged over about 0.1 eV, is highest (1.40) at +1.05 eV. Within 1.5 eV of the Fermi level it is lowest (0.60) at −0.90 eV.", "The remaining notes are on the crystal's structure and ground state.", "The magnetic order is undecided, since the lowest states are too close to rank with confidence. DFT often gives a metal weak moments that the real one lacks, so this one's may not be real."]}, "run_times": {"this_property": ["Our DFT code, r²SCAN single point with density of states (12 atoms, 252 k-points, 1,694-point k-mesh for the density of states, spin-polarised): 80 s on 16 vCPUs (AMD EPYC)."]}}